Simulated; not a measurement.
{"formula": "Co2Al5", "space_group": "P6_3/mmc", "property": "relaxed structure and ground state", "method": {"name": "r²SCAN+D4", "program": "dft", "in_general": "The crystal is relaxed with density functional theory in a plane-wave PAW code, using r²SCAN+D4, with spin. That is r²SCAN, a meta-GGA functional, with the D4 correction for dispersion forces. DFT starts from a learned potential's guess (PET-MAD or PET-OMat) where that lies near the starting structure, and from the starting structure too where the guess goes far. A few collinear magnetic orders are tried wherever a moment survives, and the relaxation keeps the starting symmetry unless such an order lowers it. All this is at 0 K, for perfectly ordered crystals, without zero-point energy, spin–orbit coupling or a Hubbard U. D4 adds an attraction between pairs of atoms, whose strength goes by their elements, their numbers of neighbours and their estimated charges, and a term for triples. For many elements the pairs' strength can change abruptly with the number of neighbours, which put steps of up to 40 meV per atom in the energies of their measured crystals as we scaled the cells. Such steps turned up with Be, Na, Mg, K, Ca, Cr, Mn, Fe, Co, Ni, Rb, Sr, Tc, Ru, Pd, In, Sn, Cs, Ba, Eu, Re, Os, Tl and Pb, though seldom with some of them. Smaller ones, of up to about 7 meV per atom, also turned up with some of the other elements, most often Mo and W.", "caveats": ["r²SCAN puts the magnetic metals Cr, Fe and Co too low in energy beside many of their compounds, so one that has been made can seem unstable, most of all where that element is among its competing phases. In our tests, the formation energies of CoSb, Co₂P, Zr₂Co, HfCo₂, FeGe, FeSi and Cr₃Si lay about 0.1 to 0.2 eV per atom above measured ones, but those of Pt's alloys with Cr or Fe (CrPt₃, FePt, FePt₃ and Fe₃Pt) lay about as far below."]}, "notes": ["r²SCAN puts the magnetic metals Cr, Fe and Co too low in energy beside many of their compounds, so one that has been made can seem unstable, most of all where that element is among its competing phases. In our tests, the formation energies of CoSb, Co₂P, Zr₂Co, HfCo₂, FeGe, FeSi and Cr₃Si lay about 0.1 to 0.2 eV per atom above measured ones, but those of Pt's alloys with Cr or Fe (CrPt₃, FePt, FePt₃ and Fe₃Pt) lay about as far below.", "The dispersion term of r²SCAN+D4 can change abruptly with an atom's number of neighbours. As we scaled measured crystals' cells, this put steps of up to 9 meV per atom in the energies of some with Co. We didn't check this crystal or its elements' references for such a step. One could make its cell and energy wrong."], "structure": {"cell": {"a": 7.587, "c": 7.495}, "sites": [["Co", "2c", "1/3", "2/3", 0.25], ["Co", "6h", 0.8732, 0.7464, 0.25], ["Al", "2a", 0, 0, 0], ["Al", "6h", 0.532, 0.064, 0.25], ["Al", "12k", 0.194, 0.388, 0.0607]], "relaxed_in": "r²SCAN+D4", "starting_structure": "a measured one from the Crystallography Open Database", "before_relaxation": {"space_group": "P6_3/mmc", "cell": {"a": 7.656, "c": 7.539}, "sites": [["Co", "2c", "1/3", "2/3", 0.25], ["Co", "6h", 0.872, 0.744, 0.25], ["Al", "2a", 0, 0, 0], ["Al", "6h", 0.533, 0.066, 0.25], ["Al", "12k", 0.196, 0.392, 0.061]]}}, "values": {"volume_Å3_per_atom": 13.34, "density_g_per_cm3": 4.49, "formation_energy_eV_per_atom": -0.415, "band_gap_eV": 0.0, "magnetic_order": "none"}, "measured": ["Measured at an unlisted temperature: a = 7.656 Å and c = 7.539 Å (Bradley and Cheng, Zeitschrift für Kristallographie, 1938; COD 1010445). Cells that old were often given in kX units, and so may be 0.2% too short. The relaxed volume is 2.4% smaller. In the measured cell, the relaxed fractional coordinates put every atom within 0.03 Å of its measured place."], "notes_on_the_results": {"notes": ["Relaxed Co₂Al₅: space group P6_3/mmc, 28 atoms in the primitive cell, 13.34 Å³ per atom, 4.49 g/cm³", "Neighbours: Co1 has 9 Al (6 at 2.32 and 3 at 2.61 Å). Co2 has 10 Al at 2.39 to 2.65 Å and 2 Co at 2.89 Å [icosahedron]. Al1 has 6 Co at 2.51 Å and 6 Al at 2.59 Å [icosahedron]. Al2 has 3 Co (2 at 2.39 and 1 at 2.61 Å) and 10 Al (4 at 2.72, 4 at 2.94 and 2 at 3.06 Å). Al3 has 4 Co (1 at 2.32, 1 at 2.49 and 2 at 2.65 Å) and 8 Al at 2.59 to 2.94 Å.", "Formation energy: −0.415 eV per atom, from ferromagnetic fcc Co (space group Fm-3m; r²SCAN+D4 puts this form 26 meV per atom lower than hcp Co) and fcc Al (space group Fm-3m).", "Magnetism: no moments. No lower state came from starting with parallel or opposed spins.", "Band gap (r²SCAN+D4): none, so it is a metal. The density of states at the Fermi level, averaged over about 0.1 eV, is 0.12 per eV per atom."]}, "run_times": {"this_calculation": ["The learned potential PET-OMat, first guess at the structure, which DFT may not use (28 atoms): 12 s on 4 vCPUs (AMD EPYC).", "r²SCAN+D4 single point, 2 runs (28 atoms): 22 s (5×5×5 k-mesh, light settings) and 49 s (3×3×3 k-mesh, spin-polarised) on 4 vCPUs (Intel Xeon).", "r²SCAN+D4 single point, 9 runs: from 5 s (28 atoms, 180 k-points, light settings) to 57 s (56 atoms, 90 k-points, spin-polarised, light settings) on 16 vCPUs (AMD EPYC), summing to 3.1 min.", "r²SCAN+D4 relaxation (28 atoms, 5×5×5 k-mesh, 7 steps): 20 s on 16 vCPUs (AMD EPYC).", "r²SCAN+D4 single point with band energies (28 atoms, 162 k-points, bands at 80 k-points): 21 s on 16 vCPUs (Intel Xeon).", "Together these used 66 vCPU-minutes."]}}